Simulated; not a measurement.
{"formula": "Ba2AgAuAs2", "space_group": "P-6m2", "property": "Bader charges", "method": {"name": "r²SCAN+rVV10, with Bader's analysis of the density", "program": "our DFT code", "known_error": "In our tests on over 100 crystals, our DFT code's and VASP's mean charges of an element differed by 0.01 e in the median, and by about 0.3 e at most, in perchlorates, where our DFT code's match a calculation with all the electrons."}, "notes": ["Sites are numbered by element in the order of the structure's list, and are given only where an element's atoms differ by 0.05 e or more.", "A Bader charge is not an oxidation state: in a salt it's usually smaller, and in an alloy it also counts how the atoms share the space.", "Our own script averages the atoms' charges, and gives any maximum of the density on a bond between two like atoms of a non-metal or metalloid to those atoms.", "Electrons between the atoms, as in an electride, count as an atom's unless the density has a maximum there.", "The values leave out spin–orbit coupling."], "structure": {"cell": {"a": 4.578, "c": 8.975}, "sites": [["Ba", "2g", 0, 0, 0.2506], ["Ag", "1c", "1/3", "2/3", 0], ["Au", "1f", "2/3", "1/3", 0.5], ["As", "1d", "1/3", "2/3", 0.5], ["As", "1e", "2/3", "1/3", 0]], "relaxed_in": "r²SCAN+rVV10", "starting_structure": "a calculated one from the Open Quantum Materials Database"}, "values": {"mean_charges_e": {"Ba": 1.35, "Ag": -0.21, "Au": -0.62, "As": -0.94}, "charges_of_unlike_sites_e": {"As1": -0.76, "As2": -1.11}, "mean_basin_volumes_Å3": {"Ba": 26.4, "Ag": 24.0, "Au": 27.6, "As": 29.2}}, "ground_state": {"method": "r²SCAN+rVV10", "program": "our DFT code", "energy_above_hull_meV_per_atom": 1, "magnetic_order": "none"}, "run_times": {"this_property": ["Our DFT code, r²SCAN+rVV10 single point with Bader charges (6 atoms, 726 k-points): 24 s on 4 vCPUs (AMD EPYC)."]}}